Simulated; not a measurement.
{"formula": "Tl4PbU3O12", "space_group": "Im-3m", "property": "band gap", "method": {"name": "HSE06, without phonons or spin–orbit coupling, but for the values that name the coupling", "program": "dft", "known_error": "In our three tests on gaps that end in an empty f level, HSE06 without spin–orbit coupling lay 0 to 1.1 eV above the measured optical gap."}, "notes": ["Whether the gap is direct is left open, since the calculated cell is nearly 4 copies of a smaller one, whose bands it folds together.", "The change that spin–orbit coupling makes to the gap is from HSE06 made self-consistent with it."], "values": {"band_gap_eV": 3.21, "gap_type": null, "least_direct_gap_eV": null, "band_gap_with_spin_orbit_eV": 2.88}, "structure": {"cell": {"a": 8.78}, "sites": [["Tl", "8c", 0.25, 0.25, 0.25], ["Pb", "2a", 0, 0, 0], ["U", "6b", 0, 0.5, 0.5], ["O", "12d", 0.25, 0, 0.5], ["O", "12e", 0.2807, 0, 0]], "relaxed_in": "r²SCAN", "starting_structure": "a calculated one from the Alexandria database"}, "ground_state": {"method": "r²SCAN", "program": "dft", "energy_above_hull_meV_per_atom": 3, "band_gap_eV": 1.76, "band_gap_with_spin_orbit_eV": 1.5, "magnetic_order": "none"}, "run_times": {"this_property": ["HSE06 single point with band energies, 2 runs (20 atoms, 3×3×3 k-mesh): 49 s (bands at 2 k-points) and 86 s (bands at 3 k-points) on 16 vCPUs (Intel Xeon).", "HSE06+SOC single point with band energies (20 atoms, 3×3×3 k-mesh, bands at 2 k-points): 3.7 min on 32 vCPUs (Intel Xeon).", "Together these used 2.6 vCPU-hours."]}}